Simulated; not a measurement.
{"formula": "SnO", "space_group": "Pbcm", "property": "Mössbauer parameters", "of": {"nucleus": "119Sn"}, "method": {"name": "r²SCAN+rVV10", "program": "dft", "known_error": "In our tests its isomer shifts missed 27 measured ones by 0.12 mm/s on average, and its splittings were typically a quarter off, and too large for tin(II)."}, "notes": ["The parameters are for atoms at rest. Velocities are for the γ ray of 23.87 keV. The splitting has the sign of eQVzz, for the excited level's tabulated quadrupole moment Q of −132 mb (Stone, IAEA, INDC(NDS)-0833, 2021).", "The isomer shift is against CaSnO₃ or SnO₂, from the density at the nucleus by a straight line that is fitted to the measured shifts of 27 sites. How well it ranks similar crystals hasn't been tested.", "Spin–orbit coupling is left out, which can move the gradients at and beside Sn. In our tests it moved some heavy elements' by next to nothing, and Bi's in Bi₂Se₃ by over half.", "The remaining notes are on the crystal's structure and ground state.", "The gap in r²SCAN+rVV10 is typically 20 to 30% too narrow, by our tests."], "caution": "The crystal's structure or ground state is in some doubt; see the notes after the results.", "structure": {"cell": {"a": 5.86, "b": 5.486, "c": 4.41}, "sites": [["Sn", "4d", 0.2262, 0.0174, 0.25], ["O", "4d", 0.1175, 0.3929, 0.25]], "relaxed_in": "r²SCAN+rVV10", "starting_structure": "a calculated one from the Open Quantum Materials Database"}, "values": {"sites": {"Sn": {"isomer_shift_mm_per_s": 2.86, "quadrupole_splitting_mm_per_s": 2.13, "Vzz_1e21_V_per_m2": -25.6, "asymmetry": 0.2, "Vzz_axis": "at 43° to its shortest bond (to O)"}}}, "ground_state": {"method": "r²SCAN+rVV10", "program": "dft", "energy_above_hull_meV_per_atom": 90, "magnetic_order": "none"}, "notes_on_the_results": {"notes": ["By Löwdin's projections, Sn's valence shell holds 1.60 s and 1.56 p electrons, of which the p orbital along the axis of Vzz holds 0.72 electrons, and the two across it 0.42 each on average. These counts move charge from anions to cations, so they compare only between sites with like neighbours, and to about 0.03 electron. In our tests such counts followed large changes of a gradient, but not always those of about 10%. In a few test crystals an s electron was worth about +3.6 mm/s of shift, and a p electron −0.4.", "The remaining notes are on the crystal's structure and ground state.", "Another structure of this formula, a measured one (COD 1100021) in space group P4/nmm, lies 51 meV per atom below the crystal."]}, "run_times": {"this_property": ["r²SCAN+rVV10 single point with electric field gradients (8 atoms, 280 k-points): 10 s on 4 vCPUs (AMD EPYC).", "r²SCAN+rVV10 single point (8 atoms, 280 k-points): 13 s on 4 vCPUs (AMD EPYC).", "Together these used 92 vCPU-seconds."]}}